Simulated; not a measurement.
{"formula": "Sc3Ru2In", "space_group": "P4/mmm", "property": "Bader charges", "method": {"name": "r²SCAN, with Bader's analysis of the density", "program": "our DFT code", "known_error": "In our tests on over 100 crystals, our DFT code's and VASP's mean charges of an element differed by 0.01 e in the median, and by about 0.3 e at most, in perchlorates, where our DFT code's match a calculation with all the electrons."}, "notes": ["Sites are numbered by element in the order of the structure's list, and are given only where an element's atoms differ by 0.05 e or more.", "A Bader charge is not an oxidation state: in a salt it's usually smaller, and in an alloy it also counts how the atoms share the space.", "Our own script averages the atoms' charges, and gives any maximum of the density on a bond between two like atoms of a non-metal or metalloid to those atoms.", "Electrons between the atoms, as in an electride, count as an atom's unless the density has a maximum there."], "structure": {"cell": {"a": 3.279, "c": 10.21}, "sites": [["Sc", "1a", 0, 0, 0], ["Sc", "2g", 0, 0, 0.2987], ["Ru", "2h", 0.5, 0.5, 0.1584], ["In", "1d", 0.5, 0.5, 0.5]], "relaxed_in": "r²SCAN", "starting_structure": "a calculated one, made by putting other elements into a structure from the Materials Project or the Crystallography Open Database and relaxing it with the learned potential PET-OMat"}, "values": {"mean_charges_e": {"Sc": 1.47, "Ru": -1.72, "In": -0.97}, "charges_of_unlike_sites_e": {"Sc1": 1.52, "Sc2": 1.45}, "mean_basin_volumes_Å3": {"Sc": 10.9, "Ru": 24.5, "In": 28.2}}, "ground_state": {"method": "r²SCAN", "program": "our DFT code", "energy_above_hull_meV_per_atom": 0, "magnetic_order": "none"}, "run_times": {"this_property": ["Our DFT code, r²SCAN single point with Bader charges (6 atoms, 768 k-points): 17 s on 4 vCPUs (AMD EPYC)."]}}